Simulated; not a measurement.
{"formula": "NbCoAl", "space_group": "Amm2", "property": "Bader charges", "method": {"name": "r²SCAN, with Bader's analysis of the density", "program": "our DFT code", "known_error": "In our tests on over 100 crystals, our DFT code's and VASP's mean charges of an element differed by 0.01 e in the median, and by about 0.3 e at most, in perchlorates, where our DFT code's match a calculation with all the electrons."}, "notes": ["Sites are numbered by element in the order of the structure's list, and are given only where an element's atoms differ by 0.05 e or more.", "A range is over the atoms of one site, which the magnetic order or its distortion makes unlike.", "A Bader charge is not an oxidation state: in a salt it's usually smaller, and in an alloy it also counts how the atoms share the space.", "Our own script averages the atoms' charges, and gives any maximum of the density on a bond between two like atoms of a non-metal or metalloid to those atoms.", "Electrons between the atoms, as in an electride, count as an atom's unless the density has a maximum there.", "The remaining notes are on the crystal's structure and ground state.", "r²SCAN puts the magnetic metals Cr, Fe and Co too low in energy beside many of their compounds, so one that has been made can seem unstable, most of all where that element is among its competing phases.", "r²SCAN can give a metal moments that are too large, or that the real one lacks, and can choose the wrong order."], "caution": "The crystal's structure or ground state is in some doubt; see the notes after the results.", "structure": {"cell": {"a": 7.958, "b": 5.025, "c": 8.43}, "sites": [["Nb", "4c", 0.1759, 0, 0], ["Nb", "4c", 0.2962, 0, 0.3296], ["Co", "2a", 0, 0, 0.4936], ["Co", "2b", 0.5, 0, 0.8268], ["Co", "4d", 0, 0.2412, 0.2509], ["Al", "4c", 0.2392, 0, 0.6723], ["Al", "4e", 0.5, 0.2431, 0.0717]], "relaxed_in": "r²SCAN", "starting_structure": "a calculated one from the Materials Project"}, "values": {"mean_charges_e": {"Nb": 0.69, "Co": -1.75, "Al": 1.06}, "charges_of_unlike_sites_e": {"Nb1": 0.74, "Nb2": 0.64, "Co1": -1.02, "Co2": -3.59, "Co3": {"from": -1.22, "to": -1.17}, "Al1": 1.31, "Al2": {"from": 0.77, "to": 0.85}}, "mean_basin_volumes_Å3": {"Nb": 15.7, "Co": 17.3, "Al": 9.1}}, "ground_state": {"method": "r²SCAN", "program": "our DFT code", "energy_above_hull_meV_per_atom": 112, "magnetic_order": "antiferromagnetic"}, "notes_on_the_results": {"notes": ["The remaining notes are on the crystal's structure and ground state.", "In its magnetic order, a distortion strains the crystal by up to 0.4% and shifts atoms by up to 0.02 Å, which is averaged out in the structure that is given."]}, "run_times": {"this_property": ["Our DFT code, r²SCAN single point with Bader charges (24 atoms, 280 k-points, spin-polarised): 3.2 min on 16 vCPUs (AMD EPYC)."]}}